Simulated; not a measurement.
{"formula": "Ba2V2Te2O11", "space_group": "P2_1/m", "property": "relaxed structure and ground state", "method": {"name": "PBE0", "program": "dft", "in_general": "The crystal is relaxed with density functional theory in a plane-wave PAW code, using PBE0, a hybrid functional with a quarter of exact exchange, with spin. DFT starts from a learned potential's guess (PET-MAD or PET-OMat) where that lies near the starting structure, and from the starting structure too where the guess goes far. A few collinear magnetic orders are tried wherever a moment survives, and the relaxation keeps the starting symmetry unless such an order lowers it. All this is at 0 K, for perfectly ordered crystals, without zero-point energy, spin–orbit coupling, a Hubbard U or long-range dispersion forces. Here r²SCAN relaxes each crystal first and searches its magnetic orders. PBE0 then relaxes it again on a coarser k-mesh, and its energy is corrected to the usual mesh by the change that r²SCAN shows between the two. In HSE06, where we tested it, that leaves an error of about 2 meV per atom in an insulator, and up to 20 in a metal. Where both functionals give a crystal no moments and a gap of over 0.15 eV, and r²SCAN shows that the coarser mesh displaces its structure, that is corrected in the same way."}, "structure": {"cell": {"a": 7.586, "b": 7.695, "c": 9.667, "beta": 94.07}, "sites": [["Ba", "2e", 0.1356, 0.25, 0.3534], ["Ba", "2e", 0.8604, 0.25, 0.9244], ["V", "2e", 0.3894, 0.25, 0.0757], ["V", "2e", 0.6877, 0.25, 0.5082], ["Te", "4f", 0.2843, 0.037, 0.741], ["O", "2e", 0.1985, 0.25, 0.6473], ["O", "2e", 0.3319, 0.25, 0.8914], ["O", "2e", 0.4878, 0.25, 0.4349], ["O", "2e", 0.6129, 0.25, 0.1114], ["O", "2e", 0.6885, 0.25, 0.6766], ["O", "4f", 0.0792, 0.5183, 0.8196], ["O", "4f", 0.1955, 0.5686, 0.5563], ["O", "4f", 0.3003, 0.0771, 0.1439]], "relaxed_in": "PBE0", "starting_structure": "a measured one from the Crystallography Open Database", "before_relaxation": {"space_group": "P2_1/m", "cell": {"a": 7.508, "b": 7.669, "c": 9.571, "beta": 93.57}, "sites": [["Ba", "2e", 0.128, 0.25, 0.3601], ["Ba", "2e", 0.8707, 0.25, 0.9299], ["V", "2e", 0.3898, 0.25, 0.077], ["V", "2e", 0.6846, 0.25, 0.5144], ["Te", "4f", 0.2884, 0.0362, 0.739], ["O", "2e", 0.1929, 0.25, 0.6481], ["O", "2e", 0.3382, 0.25, 0.8904], ["O", "2e", 0.4839, 0.25, 0.437], ["O", "2e", 0.6163, 0.25, 0.1204], ["O", "2e", 0.6766, 0.25, 0.6842], ["O", "4f", 0.0812, 0.5203, 0.8214], ["O", "4f", 0.1947, 0.5665, 0.5503], ["O", "4f", 0.2966, 0.0747, 0.1442]]}}, "values": {"volume_Å3_per_atom": 16.56, "density_g_per_cm3": 4.77, "band_gap_eV": 5.43, "least_direct_gap_eV": 5.47, "magnetic_order": "none"}, "measured": ["Measured at an unlisted temperature: a = 7.508 Å, b = 7.669 Å, c = 9.571 Å and β = 93.57° (Zhang et al., Inorganic Chemistry, 2010; COD 4317374). The relaxed volume is 2.3% larger. In the measured cell, the relaxed fractional coordinates put every atom within 0.12 Å of its measured place."], "notes_on_the_results": {"notes": ["Relaxed Ba₂V₂Te₂O₁₁: space group P2_1/m, 34 atoms in the primitive cell, 16.56 Å³ per atom, 4.77 g/cm³", "Neighbours: Ba1 has 10 O at 2.73 to 3.15 Å. Ba2 has 8 O at 2.65 to 3.06 Å [1 more O at 3.61 Å]. V1 and V2 have 4 O at 1.63 to 1.80 Å [VO₄ tetrahedron, angles 103 to 112°]. Te has 4 O at 1.83 to 2.20 Å. O1 has 2 Te at 1.96 Å (113° apart) and 1 Ba at 2.85 Å. O2 has 1 V at 1.80 Å and 2 Te at 2.20 Å. O3, O4 and O5 have 1 V at 1.63 to 1.71 Å and 1 Ba at 2.65 to 2.73 Å. O6 has 1 Te at 1.83 Å and 3 Ba (1 at 2.87, 1 at 2.88 and 1 at 3.06 Å). O7 has 1 V at 1.79 Å, 1 Te at 2.03 Å (V–O–Te 118°) and 2 Ba at 3.05 and 3.15 Å. O8 has 1 V at 1.65 Å and 2 Ba at 2.79 and 2.85 Å. The shortest Ba–V distance is 3.41 Å.", "Formation energy: −2.231 eV per atom, from bcc Ba (space group Im-3m), bcc V (space group Im-3m), trigonal Te (space group P3_121) and O₂ molecules.", "Magnetism: no moments.", "r²SCAN had relaxed the crystal to 16.34 Å³ per atom.", "Band gap (PBE0): 5.43 eV, indirect, from the zone-boundary point k = (0.5, 0, 0) to the zone-boundary point k = (0.5, 0, −0.5). The least direct gap is 5.47 eV, at the zone-boundary point k = (0.5, 0, 0). On this structure r²SCAN's gap is 3.63 eV, and its least direct gap is 3.65 eV. Here k is in the reciprocal axes of the conventional cell."]}, "run_times": {"this_calculation": ["The learned potential PET-OMat, first guess at the structure, which DFT may not use (34 atoms): 14 s on 4 vCPUs (Intel Xeon).", "r²SCAN single point, 3 runs (34 atoms): from 12 s to 16 s (both of those: 72 k-points) on 16 vCPUs (AMD EPYC), summing to 41 s.", "r²SCAN single point (34 atoms, 8 k-points): 10 s on 4 vCPUs (AMD EPYC).", "r²SCAN relaxation (34 atoms, 3×3×3 k-mesh, 9 steps): 20 s on 16 vCPUs (AMD EPYC).", "PBE0 relaxation (34 atoms, 8 k-points, 8 steps): 2.3 min on 16 vCPUs (AMD EPYC).", "r²SCAN single point with band energies, 2 runs (34 atoms, 3×3×3 k-mesh): 9 s (bands at 20 k-points) and 15 s (bands at 54 k-points) on 16 vCPUs (AMD EPYC).", "PBE0 single point with band energies (34 atoms, 12 k-points, bands at 2 k-points): 33 s on 16 vCPUs (AMD EPYC).", "Together these used 70 vCPU-minutes."]}}